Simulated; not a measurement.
{"formula": "Ag2HgSnTeS3", "space_group": "Cm", "property": "a calculation that gave no result", "of": {"calculation": "a switching path"}, "method": {"name": "a switching path, for the crystal as relaxed in r²SCAN+rVV10", "program": "The DFT code for the ground state"}, "notes": ["The remaining notes are on the crystal's structure and ground state.", "The ground state's two gaps alone don't show whether spin–orbit coupling has inverted the bands.", "r²SCAN+rVV10 puts Cu's and Ag's filled d levels too high, so such a compound's gap is typically 0.6 to 1.1 eV too narrow, and can close."], "structure": {"cell": {"a": 8.44, "b": 8.132, "c": 7.344, "beta": 124.21}, "sites": [["Ag", "4b", 0, 0.204, 0], ["Hg", "2a", 0.4547, 0, 0.4688], ["Sn", "2a", 0.9543, 0, 0.4653], ["Te", "2a", 0.3462, 0, 0.7582], ["S", "2a", 0.8293, 0, 0.6902], ["S", "4b", 0.3541, 0.2622, 0.2224]], "relaxed_in": "r²SCAN+rVV10", "starting_structure": "a calculated one from the Open Quantum Materials Database"}, "ground_state": {"method": "r²SCAN+rVV10", "program": "dft", "energy_above_hull_meV_per_atom": 49, "magnetic_order": "none"}, "notes_on_the_results": {"notes": ["The polarisation would be the change from a reference, a non-polar structure halfway to the reversed crystal, and each one that DFT was given couldn't be relaxed, or changed too far as it relaxed. The search found only far references, which take a large shear, or a shift of over 1.2 Å for some atom or 0.56 Å as a root mean square. A real crystal may well not switch by so long a route. In r²SCAN+rVV10 the crystal's own gap is only 0.11 eV, under our limit of 0.15 eV, below which a Berry phase may not be converged."]}, "run_times": {"this_calculation": ["The learned potential PET-OMat, screening of polarisation-switching paths (8 atoms, 2 paths): 21 s on 4 vCPUs (AMD EPYC).", "r²SCAN+rVV10 relaxation, 6 runs (8 atoms): from 19 s (252 k-points, 7 steps) to 51 s (504 k-points, 6 steps) on 16 vCPUs (AMD EPYC), summing to 3.7 min.", "Together these used 61 vCPU-minutes."]}}